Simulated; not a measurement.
{"series": "P on Te in ZnTe", "what_changes": "the dopant's concentration, and with it the shape of its ordered array", "about": "These values are gathered from the members' own records, and the series may have further members that aren't given here. A pair of members is compared in the methods that have both. The methods disagree on it if two put it in opposite orders, each by more than any stated margin, and it's otherwise too close to tell if one is within that margin. Signs are counted likewise. A percentage is null where the mean size is within the margin. Agreement between methods doesn't show that they're right.", "quantities": [{"quantity": "free electrons for each dopant, with holes negative", "methods_and_checks": ["Plane-wave PAW calculations in VASP 6.6.1 (our patched build) of ordered supercells with the undoped lattice, on r²SCAN's structures (with rVV10 in a layered host), with no spin–orbit coupling. Our own script unfolds their bands onto the host's."], "members": [{"member": "1.56% of the Te sites (2.8×10²⁰ cm⁻³)", "r²SCAN": -1.0, "TASK": -1.0, "LAK": -1.0}, {"member": "3.12% of the Te sites (5.6×10²⁰ cm⁻³)", "r²SCAN": -1.0, "TASK": -1.0, "LAK": -1.0}, {"member": "6.25% of the Te sites (1.1×10²¹ cm⁻³)", "HSE06": -1.0, "r²SCAN": -1.0, "TASK": -1.0, "LAK": -1.0}], "agreement": {"margin": 0.15, "all methods": {"on_each_member's_sign": {"agree": 3, "disagree": 0}, "on_each_pair's_order": {"agree": 0, "disagree": 0, "too_close_to_tell": 3}}, "TASK against r²SCAN": {"on_each_member's_sign": {"agree": 3, "disagree": 0}, "on_each_pair's_order": {"agree": 0, "disagree": 0, "too_close_to_tell": 3}, "mean_difference": 0.0, "mean_absolute_difference_as_percent_of_the_mean_size": 0.0, "mean_absolute_difference_in_changes_between_members_as_percent_of_their_mean_size": null}, "LAK against r²SCAN": {"on_each_member's_sign": {"agree": 3, "disagree": 0}, "on_each_pair's_order": {"agree": 0, "disagree": 0, "too_close_to_tell": 3}, "mean_difference": 0.0, "mean_absolute_difference_as_percent_of_the_mean_size": 0.0, "mean_absolute_difference_in_changes_between_members_as_percent_of_their_mean_size": null}}}, {"quantity": "the change in the gap between the host's band edges, at the undoped lattice, in eV", "methods_and_checks": ["Plane-wave PAW calculations in VASP 6.6.1 (our patched build) of ordered supercells with the undoped lattice, on r²SCAN's structures (with rVV10 in a layered host), with no spin–orbit coupling. Our own script unfolds their bands onto the host's. None of these functionals has the carriers' dynamical screening, which narrows a real doped crystal's gap, and only the hybrid has part of their exchange. The gap's narrowing by carriers missed our check: for Si in β-Ga₂O₃ and Zn in GaAs, HSE06 gave only about 12% of that inferred from measurements, and the meta-GGAs about 5%. For 11 isovalent dopants in tetrahedral hosts and In₂O₃, HSE06's change of gap, with the lattice free, always had the measured sign, and a median error of 0.02 eV, or 18% (15 to 34% in the meta-GGAs). It missed our check on the differences between one host's dopants. The array's shape matters. For 147 dopants in two shapes of cell, scaled to one concentration, r²SCAN's change of gap differed by a median of 0.012 eV (28% of it), and for one in ten by over 0.04 eV, or more than its own size. The edges are the host's own, at Γ and at Γ, and each is the mean of any states that the dopant splits, at one k-point of the cell. Its own states, a split-off one or another valley may lie further into the gap."], "members": [{"member": "1.56% of the Te sites (2.8×10²⁰ cm⁻³)", "r²SCAN": -0.022, "TASK": -0.022, "LAK": -0.023}, {"member": "3.12% of the Te sites (5.6×10²⁰ cm⁻³)", "r²SCAN": -0.034, "TASK": -0.044, "LAK": -0.037}, {"member": "6.25% of the Te sites (1.1×10²¹ cm⁻³)", "HSE06": -0.089, "r²SCAN": -0.054, "TASK": -0.036, "LAK": -0.057}], "agreement": {"margin": 0.01, "all methods": {"on_each_member's_sign": {"agree": 3, "disagree": 0}, "on_each_pair's_order": {"agree": 2, "disagree": 0, "too_close_to_tell": 1}}, "TASK against r²SCAN": {"on_each_member's_sign": {"agree": 3, "disagree": 0}, "on_each_pair's_order": {"agree": 2, "disagree": 0, "too_close_to_tell": 1}, "mean_difference": 0.00267, "mean_absolute_difference_as_percent_of_the_mean_size": 25.5, "mean_absolute_difference_in_changes_between_members_as_percent_of_their_mean_size": 87.5}, "LAK against r²SCAN": {"on_each_member's_sign": {"agree": 3, "disagree": 0}, "on_each_pair's_order": {"agree": 3, "disagree": 0}, "mean_difference": -0.00233, "mean_absolute_difference_as_percent_of_the_mean_size": 6.4, "mean_absolute_difference_in_changes_between_members_as_percent_of_their_mean_size": 6.3}}}, {"quantity": "the change in the gap once the lattice is free, in eV", "methods_and_checks": ["Plane-wave PAW calculations in VASP 6.6.1 (our patched build) of ordered supercells with the undoped lattice, on r²SCAN's structures (with rVV10 in a layered host), with no spin–orbit coupling. Our own script unfolds their bands onto the host's. None of these functionals has the carriers' dynamical screening, which narrows a real doped crystal's gap, and only the hybrid has part of their exchange. The gap's narrowing by carriers missed our check: for Si in β-Ga₂O₃ and Zn in GaAs, HSE06 gave only about 12% of that inferred from measurements, and the meta-GGAs about 5%. For 11 isovalent dopants in tetrahedral hosts and In₂O₃, HSE06's change of gap, with the lattice free, always had the measured sign, and a median error of 0.02 eV, or 18% (15 to 34% in the meta-GGAs). It missed our check on the differences between one host's dopants. The array's shape matters. For 147 dopants in two shapes of cell, scaled to one concentration, r²SCAN's change of gap differed by a median of 0.012 eV (28% of it), and for one in ten by over 0.04 eV, or more than its own size. The edges are the host's own, at Γ and at Γ, and each is the mean of any states that the dopant splits, at one k-point of the cell. Its own states, a split-off one or another valley may lie further into the gap. To that is added the undoped host's change of gap, in r²SCAN, under the strain that would free the doped cell."], "members": [{"member": "1.56% of the Te sites (2.8×10²⁰ cm⁻³)", "r²SCAN": 0.009, "TASK": 0.008, "LAK": 0.008}, {"member": "3.12% of the Te sites (5.6×10²⁰ cm⁻³)", "r²SCAN": 0.025, "TASK": 0.015, "LAK": 0.023}, {"member": "6.25% of the Te sites (1.1×10²¹ cm⁻³)", "HSE06": 0.03, "r²SCAN": 0.065, "TASK": 0.083, "LAK": 0.062}], "agreement": {"margin": 0.01, "all methods": {"on_each_member's_sign": {"agree": 2, "disagree": 0, "too_close_to_tell": 1}, "on_each_pair's_order": {"agree": 2, "disagree": 0, "too_close_to_tell": 1}}, "TASK against r²SCAN": {"on_each_member's_sign": {"agree": 2, "disagree": 0, "too_close_to_tell": 1}, "on_each_pair's_order": {"agree": 2, "disagree": 0, "too_close_to_tell": 1}, "mean_difference": 0.00233, "mean_absolute_difference_as_percent_of_the_mean_size": 29.3, "mean_absolute_difference_in_changes_between_members_as_percent_of_their_mean_size": 50.0}, "LAK against r²SCAN": {"on_each_member's_sign": {"agree": 2, "disagree": 0, "too_close_to_tell": 1}, "on_each_pair's_order": {"agree": 3, "disagree": 0}, "mean_difference": -0.002, "mean_absolute_difference_as_percent_of_the_mean_size": 6.1, "mean_absolute_difference_in_changes_between_members_as_percent_of_their_mean_size": 3.6}}}, {"quantity": "the Fermi level's depth into the valence band, in eV", "methods_and_checks": ["Plane-wave PAW calculations in VASP 6.6.1 (our patched build) of ordered supercells with the undoped lattice, on r²SCAN's structures (with rVV10 in a layered host), with no spin–orbit coupling. Our own script unfolds their bands onto the host's. The rise of the absorption edge, or of the Fermi level over the valence edge, missed our check: for 10 donors in oxides and GaN, HSE06's was always above the measured one, by a median of 0.24 eV, or 82%, and the meta-GGAs' by 0.23 to 0.29 eV. It had the right order in 39 of the 41 pairs of one lab's samples that differ by over 0.05 eV. Between two shapes of cell, for 120 donors and acceptors in r²SCAN, the dopant's effect on the Fermi level differed by a median of 0.006 eV (2% of its depth), and for one in ten by over 0.04 eV (9%). Its effect on the mass differed by under 4% of the mass for nine in ten."], "members": [{"member": "1.56% of the Te sites (2.8×10²⁰ cm⁻³)", "r²SCAN": 0.099, "TASK": 0.102, "LAK": 0.1}, {"member": "3.12% of the Te sites (5.6×10²⁰ cm⁻³)", "r²SCAN": 0.155, "TASK": 0.159, "LAK": 0.156}, {"member": "6.25% of the Te sites (1.1×10²¹ cm⁻³)", "HSE06": 0.25, "r²SCAN": 0.239, "TASK": 0.245, "LAK": 0.24}], "agreement": {"margin": 0.03, "all methods": {"on_each_member's_sign": {"agree": 3, "disagree": 0}, "on_each_pair's_order": {"agree": 3, "disagree": 0}}, "TASK against r²SCAN": {"on_each_member's_sign": {"agree": 3, "disagree": 0}, "on_each_pair's_order": {"agree": 3, "disagree": 0}, "mean_difference": 0.00433, "mean_absolute_difference_as_percent_of_the_mean_size": 2.6, "mean_absolute_difference_in_changes_between_members_as_percent_of_their_mean_size": 2.1}, "LAK against r²SCAN": {"on_each_member's_sign": {"agree": 3, "disagree": 0}, "on_each_pair's_order": {"agree": 3, "disagree": 0}, "mean_difference": 0.001, "mean_absolute_difference_as_percent_of_the_mean_size": 0.6, "mean_absolute_difference_in_changes_between_members_as_percent_of_their_mean_size": 0.0}}}, {"quantity": "the holes' optical mass, in free electron masses", "methods_and_checks": ["Plane-wave PAW calculations in VASP 6.6.1 (our patched build) of ordered supercells with the undoped lattice, on r²SCAN's structures (with rVV10 in a layered host), with no spin–orbit coupling. Our own script unfolds their bands onto the host's. The masses missed our check against measured plasma energies: for 10 pairs of host and dopant, HSE06's median error was 32%, and the meta-GGAs' 19 to 34%. In HSE06, Mo in In₂O₃ got no mass, and counts as a miss. P in Ge was within 1%, Sn in In₂O₃ about 10% too light, C in GaAs 45% too heavy, and Nb in SrTiO₃ 65% too light. Two labs' masses for Al in ZnO themselves differ by a factor of 1.8. Between two shapes of cell, for 120 donors and acceptors in r²SCAN, the dopant's effect on the Fermi level differed by a median of 0.006 eV (2% of its depth), and for one in ten by over 0.04 eV (9%). Its effect on the mass differed by under 4% of the mass for nine in ten."], "members": [{"member": "1.56% of the Te sites (2.8×10²⁰ cm⁻³)", "r²SCAN": 0.509, "TASK": 0.509, "LAK": 0.517}, {"member": "3.12% of the Te sites (5.6×10²⁰ cm⁻³)", "r²SCAN": 0.524, "TASK": 0.52, "LAK": 0.53}, {"member": "6.25% of the Te sites (1.1×10²¹ cm⁻³)", "HSE06": 0.535, "r²SCAN": 0.55, "TASK": 0.546, "LAK": 0.558}], "agreement": {"margin": 0.04, "all methods": {"on_each_member's_sign": {"agree": 3, "disagree": 0}, "on_each_pair's_order": {"agree": 0, "disagree": 0, "too_close_to_tell": 3}}, "TASK against r²SCAN": {"on_each_member's_sign": {"agree": 3, "disagree": 0}, "on_each_pair's_order": {"agree": 0, "disagree": 0, "too_close_to_tell": 3}, "mean_difference": -0.00267, "mean_absolute_difference_as_percent_of_the_mean_size": 0.5, "mean_absolute_difference_in_changes_between_members_as_percent_of_their_mean_size": null}, "LAK against r²SCAN": {"on_each_member's_sign": {"agree": 3, "disagree": 0}, "on_each_pair's_order": {"agree": 1, "disagree": 0, "too_close_to_tell": 2}, "mean_difference": 0.00733, "mean_absolute_difference_as_percent_of_the_mean_size": 1.4, "mean_absolute_difference_in_changes_between_members_as_percent_of_their_mean_size": null}}}, {"quantity": "the holes' optical mass over that of the undoped host's rigid bands with as many, less one, in %", "methods_and_checks": ["Plane-wave PAW calculations in VASP 6.6.1 (our patched build) of ordered supercells with the undoped lattice, on r²SCAN's structures (with rVV10 in a layered host), with no spin–orbit coupling. Our own script unfolds their bands onto the host's. Between two shapes of cell, for 120 donors and acceptors in r²SCAN, the dopant's effect on the Fermi level differed by a median of 0.006 eV (2% of its depth), and for one in ten by over 0.04 eV (9%). Its effect on the mass differed by under 4% of the mass for nine in ten."], "members": [{"member": "1.56% of the Te sites (2.8×10²⁰ cm⁻³)", "r²SCAN": 2.0, "TASK": 2.0, "LAK": 2.0}, {"member": "3.12% of the Te sites (5.6×10²⁰ cm⁻³)", "r²SCAN": 2.0, "TASK": 2.0, "LAK": 2.0}, {"member": "6.25% of the Te sites (1.1×10²¹ cm⁻³)", "HSE06": 2.0, "r²SCAN": 3.0, "TASK": 3.0, "LAK": 3.0}], "agreement": {"margin": 8.0, "all methods": {"on_each_member's_sign": {"agree": 0, "disagree": 0, "too_close_to_tell": 3}, "on_each_pair's_order": {"agree": 0, "disagree": 0, "too_close_to_tell": 3}}, "TASK against r²SCAN": {"on_each_member's_sign": {"agree": 0, "disagree": 0, "too_close_to_tell": 3}, "on_each_pair's_order": {"agree": 0, "disagree": 0, "too_close_to_tell": 3}, "mean_difference": 0.0, "mean_absolute_difference_as_percent_of_the_mean_size": null, "mean_absolute_difference_in_changes_between_members_as_percent_of_their_mean_size": null}, "LAK against r²SCAN": {"on_each_member's_sign": {"agree": 0, "disagree": 0, "too_close_to_tell": 3}, "on_each_pair's_order": {"agree": 0, "disagree": 0, "too_close_to_tell": 3}, "mean_difference": 0.0, "mean_absolute_difference_as_percent_of_the_mean_size": null, "mean_absolute_difference_in_changes_between_members_as_percent_of_their_mean_size": null}}}, {"quantity": "the rise of the vertical absorption edge with holes, at the undoped lattice, in eV", "methods_and_checks": ["Plane-wave PAW calculations in VASP 6.6.1 (our patched build) of ordered supercells with the undoped lattice, on r²SCAN's structures (with rVV10 in a layered host), with no spin–orbit coupling. Our own script unfolds their bands onto the host's. None of these functionals has the carriers' dynamical screening, which narrows a real doped crystal's gap, and only the hybrid has part of their exchange. The rise of the absorption edge, or of the Fermi level over the valence edge, missed our check: for 10 donors in oxides and GaN, HSE06's was always above the measured one, by a median of 0.24 eV, or 82%, and the meta-GGAs' by 0.23 to 0.29 eV. It had the right order in 39 of the 41 pairs of one lab's samples that differ by over 0.05 eV."], "members": [{"member": "1.56% of the Te sites (2.8×10²⁰ cm⁻³)", "r²SCAN": 0.155, "TASK": 0.152, "LAK": 0.154}, {"member": "3.12% of the Te sites (5.6×10²⁰ cm⁻³)", "r²SCAN": 0.242, "TASK": 0.227, "LAK": 0.239}, {"member": "6.25% of the Te sites (1.1×10²¹ cm⁻³)", "HSE06": 0.35, "r²SCAN": 0.372, "TASK": 0.381, "LAK": 0.368}], "agreement": {"margin": 0.03, "all methods": {"on_each_member's_sign": {"agree": 3, "disagree": 0}, "on_each_pair's_order": {"agree": 3, "disagree": 0}}, "TASK against r²SCAN": {"on_each_member's_sign": {"agree": 3, "disagree": 0}, "on_each_pair's_order": {"agree": 3, "disagree": 0}, "mean_difference": -0.003, "mean_absolute_difference_as_percent_of_the_mean_size": 3.5, "mean_absolute_difference_in_changes_between_members_as_percent_of_their_mean_size": 11.1}, "LAK against r²SCAN": {"on_each_member's_sign": {"agree": 3, "disagree": 0}, "on_each_pair's_order": {"agree": 3, "disagree": 0}, "mean_difference": -0.00267, "mean_absolute_difference_as_percent_of_the_mean_size": 1.0, "mean_absolute_difference_in_changes_between_members_as_percent_of_their_mean_size": 1.4}}}, {"quantity": "the lattice's mean linear strain over the dopants' density, in Å³", "methods_and_checks": ["r²SCAN in VASP 6.6.1 (our patched build): the stress of an ordered supercell, relaxed at the undoped lattice, over the host's stiffness. Against measured lattices, for 17 dopants in Si, Ge, diamond, GaAs, GaSb and two oxides, the median error in the strain over the dopants' density was 0.25 Å³, or 9%, with every sign right, which passed our check. In those oxides, Nb's in SrTiO₃ was 1% too large, and Sn's in In₂O₃ 37% too small. It has no layered host."], "members": [{"member": "1.56% of the Te sites (2.8×10²⁰ cm⁻³)", "r²SCAN": -7.07}, {"member": "3.12% of the Te sites (5.6×10²⁰ cm⁻³)", "r²SCAN": -6.94}, {"member": "6.25% of the Te sites (1.1×10²¹ cm⁻³)", "r²SCAN": -6.96}]}]}